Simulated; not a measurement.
{"formula": "Ti6CoAl2", "space_group": "P-62m", "property": "a calculation that gave no result", "of": {"calculation": "the spins' linear response", "settings": {"transition": "Curie", "functional": "r2SCAN"}}, "method": {"name": "the spins' linear response, for the crystal as relaxed in r²SCAN", "program": "dft"}, "notes": ["The remaining notes are on the crystal's structure and ground state.", "r²SCAN puts the magnetic metals Cr, Fe and Co too low in energy beside many of their compounds, so one that has been made can seem unstable, most of all where that element is among its competing phases.", "r²SCAN can give a metal moments that are too large, or that the real one lacks, and can choose the wrong order."], "structure": {"cell": {"a": 7.42, "c": 3.045}, "sites": [["Ti", "3f", 0.3921, 0, 0], ["Ti", "3g", 0.7473, 0, 0.5], ["Co", "1a", 0, 0, 0], ["Al", "2d", "1/3", "2/3", 0.5]], "relaxed_in": "r²SCAN", "starting_structure": "a calculated one from the Alexandria database"}, "ground_state": {"method": "r²SCAN", "program": "dft", "energy_above_hull_meV_per_atom": 43, "magnetic_order": "ferrimagnetic"}, "notes_on_the_results": {"notes": ["The calculation in r²SCAN gave no ordering temperature. The response couldn't be completed, as happens where a moment dies on the finer mesh or the state is unstable, so there are no values."]}, "run_times": {"this_calculation": ["r²SCAN single point (18 atoms, 72 k-points, spin-polarised, light settings): 47 s on 4 vCPUs (Intel Xeon).", "r²SCAN single point with exchange couplings, stopped by an error (18 atoms, 384 k-points, spin-polarised): 30 min on 16 vCPUs (Intel Xeon).", "Together these used 8.0 vCPU-hours."]}}